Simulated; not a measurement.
{"formula": "ScGa3N4", "space_group": "Cm", "property": "point defect", "of": {"defect": "Zr on Sc's site"}, "method": {"name": "r²SCAN supercell at one k-point, searched from several starting structures in PBEsol, relaxed in VASP, given its energies by single points in our DFT code, corrected for its size, and set against HSE06's band edges, with VASP's changes of energy in a larger supercell of 144 atoms", "program": "VASP 6.6.1 for the supercells' structures, with our DFT code for their energies, our DFT code for the band edges and the permittivity, and pydefect 0.10.1 for the correction", "known_error": "Twenty donors' levels were 0.15 eV from measured ones on average, but the seven deeper than 0.1 eV were 0.4 off and the worst 1.4; formation energies were 0.5 eV off for Schottky and Frenkel pairs, nearly all in halides, and a like calculation of neutral oxygen vacancies was 0.8 eV off; those tests had no larger supercell. All those tests but the oxygen vacancies' had VASP's energies for the supercells, and not our DFT code's. The cells weren't relaxed again in our DFT code, which would usually change the energies only slightly."}, "notes": ["Charges from +1 to −1 were calculated, in a supercell of 72 atoms whose images lie 9.8 Å apart. There, at one mean-value k-point, away from Γ, VASP relaxed eleven defect structures with PBEsol, and then, with r²SCAN, the best at each charge that the defect held. A relaxation stops, often at its first step in the second functional, once it is predicted to gain under 4 meV more in the first or 8 meV in the second, and that gain is counted. One that runs out of steps may have up to 50 meV left. The size correction (after Kumagai and Oba) uses a static permittivity of 10.5 to 11.8 by axis.", "The remaining notes are on the crystal's structure and ground state.", "The gap in r²SCAN is typically 20 to 30% too narrow, by our tests."], "caution": "Some of these results are doubtful; see the notes after them.", "values": {"host_band_gap_eV": 3.39, "stable_charges": [1, 0], "further_charges_may_be_stable": true, "transition_levels": [{"charges": "+1/0", "above_valence_band_eV": 3.36, "below_conduction_band_eV": 0.02, "kind": "shallow donor"}], "formation_energy_with_fermi_level_at_valence_band_top_eV": {"+1": -1.99, "0": 1.38}, "formation_energy_with_fermi_level_in_mid_gap_eV": -0.29, "growth_for_these_energies": {"favours_the_defect": "most", "chemical_potentials_from_elements_at_0_K_eV": {"Zr": -3.04, "Sc": -3.05}, "in_equilibrium_with": ["the phases into which the crystal would decompose, in its place", "solid GaN from the Materials Project", "solid Sc₅ZrN₆ from Alexandria"]}}, "structure": {"cell": {"a": 11.922, "b": 3.263, "c": 5.664, "beta": 118.33}, "sites": [["Sc", "2a", 0, 0, 0], ["Ga", "2a", 0.2433, 0, 0.9038], ["Ga", "2a", 0.4974, 0, 0.4916], ["Ga", "2a", 0.7493, 0, 0.4161], ["N", "2a", 0.057, 0, 0.7067], ["N", "2a", 0.3067, 0, 0.3015], ["N", "2a", 0.5645, 0, 0.242], ["N", "2a", 0.8014, 0, 0.8011]], "relaxed_in": "r²SCAN", "starting_structure": "an ordered model of a disordered alloy, made by putting other elements into a structure from the Materials Project or the Crystallography Open Database and relaxing it with the learned potential PET-OMat"}, "ground_state": {"method": "r²SCAN", "program": "our DFT code", "energy_above_hull_meV_per_atom": 135, "magnetic_order": "none"}, "notes_on_the_results": {"notes": ["Aligned by the mean electrostatic potential, HSE06's valence-band top lies 0.54 eV below r²SCAN's, and its conduction-band bottom 0.28 eV above r²SCAN's, whose gap is 2.57 eV with the supercell's settings. Unless it is said below, a deep level stays put while those edges move, so its depth changes by that edge's shift.", "The formation energies and levels are from single points in our DFT code with r²SCAN, at the same k-point, on the structures that VASP relaxed: the perfect cell's and the defect's at charges of +1 and −1. The elements' energies are our DFT code's too, as the chemical potentials are. The structures, the spins, the orbitals that decide which states count, the band masses and the changes in the larger supercell are VASP's. So are r²SCAN's own gap and band edges above.", "With r²SCAN, VASP also relaxed the states that are stable or nearly so in a larger supercell, of 144 atoms whose images lie 12.4 Å apart, and corrected them likewise. That changed their energies by −0.01 eV at +1. The results include those changes, while the structures and any other state's energy are the first cell's. Counting from the valence-band top, the first cell alone gave (+1/0) shallow, about 0.025 eV from the conduction-band bottom by a hydrogen-like model.", "The level (+1/0) is shallow: no deeper state of its electron was found by a search that began in PBEsol, and a hydrogen-like model with a calculated band mass of 0.22 free-electron masses binds it by roughly 0.025 eV.", "At a charge of +1, it has 4 N at 2.03 to 2.08 Å, where Sc had 4 N at 2.03 to 2.08 Å.", "These energies put the crystal 135 meV per atom above its competing phases of other formulas, so it is taken as level with them, which narrows the chemical potentials' range or fixes them.", "Where Zr has a partly filled d or f shell, its levels are less sure, since r²SCAN misplaces such a shell. At a charge of −1 each of the search's usual starting structures that settled in PBEsol left the extra electrons in its conduction band, which lies too low, or just below it, in an orbital that reaches far from the defect. In the perfect supercell, the best of nine other k-points puts the lowest empty level 0.83 eV higher than the usual one does. So four distorted starting structures were relaxed again at that k-point, whose total energies can't be set against the usual one's. The lowest structure that kept those electrons localised was relaxed in r²SCAN at the usual k-point, and kept them there too. Their orbital's largest share, 16%, is on one Ga. In that structure one Sc and one Ga have closed up from 3.29 to 2.88 Å apart, and have 12% and 16% of the orbital.", "With the Fermi level at the valence-band top, the formation energy is 6.21 eV at a charge of −1. By these runs that charge is never stable, and in a larger cell the defect may not keep it.", "N₂ is taken as no richer than at 1000 K and 1 bar, and all else is at 0 K. With the Fermi level less than 1.99 eV above the valence-band top its energy is below zero, so it would form until it had pushed the Fermi level back. No growth is in equilibrium with so unstable a crystal. Its own atoms' chemical potentials are on average 0.14 eV higher than those that are used, and one element's may be several times that, which would shift the formation energies, but not the levels.", "A DX centre isn't ruled out, since the search tried only a few distorted starting structures at a charge of −1. Only the nearest neighbours are listed, so longer bonds may be left out. HSE06 often makes so wide a gap too narrow, by a few tenths of an eV or, in the widest, by over 2 eV, so levels may lie further from one edge or both than is given, and one just inside the true gap may be missed. The edges' error also passes into the formation energies of charged states, and of those with a shallow or localised carrier."]}, "run_times": {"this_property": ["Our DFT code, r²SCAN single point, 4 runs: from 5 s (8 atoms, 96 k-points) to 30 s (72 atoms, 1 k-point, charged cell) on 4 vCPUs (Intel Xeon), summing to 73 s.", "Our DFT code, HSE06 single point with band energies (8 atoms, 108 k-points, bands at 4 k-points): 42 s on 16 vCPUs (AMD EPYC).", "Our DFT code, r²SCAN single point with band energies (8 atoms, 225 k-points, bands at 4 k-points): 8 s on 4 vCPUs (AMD EPYC 9R45).", "Our DFT code, r²SCAN DFPT Γ-point phonons, permittivity and Born charges with their ground state (8 atoms, 160 k-points, further k-points of its own for the field's response): 17 s on 16 vCPUs (AMD EPYC).", "pydefect, finite-size charge corrections, 13 runs: 2 to 4 s each on 4 vCPUs, summing to 29 s.", "Its runs, timed or not, include those on the perfect crystal, and any on an element, but not those behind its hull of competing phases."]}}